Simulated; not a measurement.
{"formula": "ErAu", "space_group": "Pm-3m", "property": "relaxed structure and ground state", "method": {"name": "revPBE+D3", "program": "our DFT code", "in_general": "The crystal is relaxed with density functional theory in our DFT code, a plane-wave PAW code, using revPBE+D3, with spin. That is revPBE, a GGA functional, with the D3(BJ) correction for dispersion forces. DFT starts from a learned potential's guess (PET-MAD or PET-OMat) where that lies near the starting structure, and from the starting structure too where the guess goes far. A few collinear magnetic orders are tried wherever a moment survives, and the relaxation keeps the starting symmetry unless such an order lowers it. All this is at 0 K, for perfectly ordered crystals, without zero-point energy, spin–orbit coupling or a Hubbard U.", "caveats": ["Holding 4f in the core can leave false steps in formation energy against La and Lu, which keep it in the valence. We haven't measured them in revPBE+D3. A frozen 4f shell overstates the lanthanides' contraction. In our r²SCAN tests against measured cells, insulators' volumes were typically 2% too large with Pr or Nd and 1 to 2% too small with Dy to Tm, against 0.5% too large with Y, La or Lu.", "Our PAW files hold the 4f electrons of Er in the core, as those of a trivalent ion, so its 4f moments and levels are left out unless a method treats that shell by name."]}, "notes": ["Er is calculated as trivalent, with its 4f electrons held in the core, so their moment and levels are left out. Its PAW file is pslibrary's, regenerated by Quantum ESPRESSO 7.5's atomic code with an added f projector that was set by agreement with VASP.", "Holding 4f in the core can leave false steps in formation energy against La and Lu, which keep it in the valence. We haven't measured them in revPBE+D3. A frozen 4f shell overstates the lanthanides' contraction. In our r²SCAN tests against measured cells, insulators' volumes were typically 2% too large with Pr or Nd and 1 to 2% too small with Dy to Tm, against 0.5% too large with Y, La or Lu."], "structure": {"cell": {"a": 3.51}, "sites": [["Er", "1a", 0, 0, 0], ["Au", "1b", 0.5, 0.5, 0.5]], "relaxed_in": "revPBE+D3", "starting_structure": "a measured one from the Crystallography Open Database", "before_relaxation": {"space_group": "Pm-3m", "cell": {"a": 3.535}, "sites": [["Er", "1a", 0, 0, 0], ["Au", "1b", 0.5, 0.5, 0.5]]}}, "values": {"volume_Å3_per_atom": 21.62, "density_g_per_cm3": 13.99, "formation_energy_eV_per_atom": -0.854, "band_gap_eV": 0.0, "magnetic_order_without_4f_moments": "none"}, "measured": ["Measured at an unlisted temperature: a = 3.535 Å (McMasters et al., Journal of the Less Common Metals, 1971; COD 1510124). The relaxed volume is 2.1% smaller."], "notes_on_the_results": {"notes": ["Relaxed ErAu: space group Pm-3m, 2 atoms in the primitive cell, 21.62 Å³ per atom, 13.99 g/cm³", "Neighbours: Er has 8 Au at 3.04 Å and 6 Er at 3.51 Å. Au has 8 Er at 3.04 Å and 6 Au at 3.51 Å.", "Formation energy: −0.854 eV per atom, from hcp Er (space group P6_3/mmc) and fcc Au (space group Fm-3m).", "Magnetism: no moments. No lower state came from starting with parallel spins. Er's 4f moment is left out, since its 4f electrons are held in the core.", "Band gap (revPBE+D3): none, so it is a metal. The density of states at the Fermi level, averaged over about 0.1 eV, is 0.48 per eV per atom."]}, "run_times": {"this_calculation": ["Our DFT code, revPBE+D3 single point, 4 runs (2 atoms): from 2 s (256 k-points, spin-polarised) to 3 s (1,372 k-points, spin-polarised, light settings) on 4 vCPUs (AMD EPYC), summing to 9 s.", "Our DFT code, revPBE+D3 relaxation, 2 runs (2 atoms): 9 s (2,048 k-points, 7 steps) and 9 s (5,324 k-points, 4 steps) on 4 vCPUs (AMD EPYC).", "Our DFT code, revPBE+D3 single point with band energies (2 atoms, 11×11×11 k-mesh, bands at 176 k-points): 3 s on 4 vCPUs (AMD EPYC).", "s-dftd3, D3 dispersion energies at several volumes (2 atoms): 1 s on 4 vCPUs (Intel Xeon).", "Together these used 2.1 vCPU-minutes."]}}